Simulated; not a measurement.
{"formula": "YSc3Ir2", "space_group": "Pmc2_1", "property": "Bader charges", "method": {"name": "r²SCAN, with Bader's analysis of the density", "program": "our DFT code", "known_error": "In our tests on over 100 crystals, our DFT code's and VASP's mean charges of an element differed by 0.01 e in the median, and by about 0.3 e at most, in perchlorates, where our DFT code's match a calculation with all the electrons."}, "notes": ["Sites are numbered by element in the order of the structure's list, and are given only where an element's atoms differ by 0.05 e or more.", "A Bader charge is not an oxidation state: in a salt it's usually smaller, and in an alloy it also counts how the atoms share the space.", "Our own script averages the atoms' charges, and gives any maximum of the density on a bond between two like atoms of a non-metal or metalloid to those atoms.", "Electrons between the atoms, as in an electride, count as an atom's unless the density has a maximum there.", "The values leave out spin–orbit coupling."], "structure": {"cell": {"a": 4.186, "b": 8.624, "c": 6.963}, "sites": [["Y", "2a", 0, 0.0787, 0], ["Sc", "2a", 0, 0.3303, 0.3655], ["Sc", "2b", 0.5, 0.1924, 0.6529], ["Sc", "2b", 0.5, 0.4151, 0.0225], ["Ir", "2a", 0, 0.3578, 0.7619], ["Ir", "2b", 0.5, 0.1518, 0.27]], "relaxed_in": "r²SCAN", "starting_structure": "a calculated one from the Alexandria database"}, "values": {"mean_charges_e": {"Y": 1.57, "Sc": 1.46, "Ir": -2.98}, "charges_of_unlike_sites_e": {"Sc1": 1.45, "Sc2": 1.41, "Sc3": 1.53, "Ir1": -3.01, "Ir2": -2.95}, "mean_basin_volumes_Å3": {"Y": 16.3, "Sc": 12.1, "Ir": 36.6}}, "ground_state": {"method": "r²SCAN", "program": "our DFT code", "energy_above_hull_meV_per_atom": 22, "magnetic_order": "none"}, "run_times": {"this_property": ["Our DFT code, r²SCAN single point with Bader charges (12 atoms, 320 k-points): 69 s on 4 vCPUs (AMD EPYC)."]}}